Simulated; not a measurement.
{"formula": "Rh4Zn3Si", "space_group": "I4/mmm", "property": "relaxed structure and formation energy", "method": {"name": "r²SCAN", "program": "dft", "known_error": "On alloys and other crystals with few anions or none in our tests, it missed measured formation enthalpies by 0.05 eV per atom and volumes by 1.5% on average. Its competing phases and elements may have used any of our builds. Put on one zero, their energies agreed within 0.13 meV per atom in nine of ten, but about one magnetic run in fifty ended in another state."}, "notes": ["A learned potential took the relaxation's first steps, and DFT finished it. No distortion of lower symmetry was looked for, except any that an order of spins or orbitals brings, so the crystal may be unstable against one.", "The hull is built from a list of measured and predicted phases of these elements, in the same method. Most of those were relaxed by a learned potential and then loosely by DFT, which in a few left the potential's cell as it was.", "In our tests the cohesive energies of 22 transition metals missed by 0.4 eV per atom on average, and a compound carries its elements' errors in proportion.", "The states at the Fermi level are averaged over about 0.1 eV.", "A label such as Zn1 counts that element's sites, in the structure's order.", "The formation energy is relative to fcc Rh, hcp Zn and diamond Si."], "structure": {"cell": {"a": 4.177, "c": 11.93}, "sites": [["Rh", "8g", 0, 0.5, 0.1197], ["Zn", "2a", 0, 0, 0], ["Zn", "4e", 0, 0, 0.2474], ["Si", "2b", 0, 0, 0.5]], "relaxed_in": "r²SCAN", "before_relaxation": {"source": "a calculated one from the Alexandria database", "space_group": "I4/mmm", "cell": {"a": 4.223, "c": 12.079}, "sites": [["Rh", "8g", 0, 0.5, 0.1194], ["Zn", "2a", 0, 0, 0], ["Zn", "4e", 0, 0, 0.2474], ["Si", "2b", 0, 0, 0.5]]}}, "values": {"formation_energy_eV_per_atom": -0.646, "energy_above_hull_meV_per_atom": 12, "cohesive_energy_eV_per_atom": 4.5, "band_gap_eV": 0.0, "states_at_fermi_level_per_eV_per_atom": 0.27, "unenhanced_sommerfeld_coefficient_mJ_per_K2_per_mol_of_atoms": 0.64, "density_g_per_cm3": 10.15, "volume_Å3_per_atom": 13.01, "magnetic_order": "none", "dimensions_of_bonding": 3, "is_polar": false, "nearest_neighbours_Å": {"Rh–Si": 2.53, "Rh–Zn": 2.53}, "neighbours": {"Rh": "6 Zn (2 at 2.53, 2 at 2.59 and 2 at 2.62 Å), 2 Si at 2.53 Å and 6 Rh (1 at 2.86, 4 at 2.95 and 1 at 3.11 Å)", "Zn1": "8 Rh at 2.53 Å, 2 Zn at 2.95 Å and 4 Si at 2.95 Å", "Zn2": "8 Rh (4 at 2.59 and 4 at 2.62 Å), 5 Zn at 2.95 Å and 1 Si at 3.01 Å", "Si": "8 Rh at 2.53 Å and 6 Zn (4 at 2.95 and 2 at 3.01 Å)"}, "lowest_mixture_of_other_formulas": [{"formula": "Rh3Zn2Si", "space_group": "Cmmm", "share_of_atoms": 0.5, "formation_energy_eV_per_atom": -0.696, "structure_is_from": "Alexandria"}, {"formula": "Rh6Zn5Si", "space_group": "Immm", "share_of_atoms": 0.5, "formation_energy_eV_per_atom": -0.595, "structure_is_by_analogy": true}], "energy_above_that_mixture_meV_per_atom": -1}, "notes_on_the_results": {"notes": ["The crystal lies 12 meV per atom above another structure of this formula, one built by analogy with a form of Rh₄Zn₃In, in space group R-3m. That structure has a formation energy of −0.657 eV per atom and 13.0 Å³ per atom, and is listed with 8 atoms in its primitive cell. On its own mesh of k-points, that structure's gap is zero in r²SCAN.", "The relaxed crystal is itself among the listed phases, one from Alexandria.", "No lower state came from starting with parallel spins.", "Its electrons could fill whole bands, but these overlap the next by at least 1.98 eV."]}, "run_times": {"relaxation_and_ground_state": ["The learned potential PET-MAD, first guess at the structure, which DFT may not use (8 atoms): 19 s on 4 vCPUs (AMD EPYC).", "r²SCAN single point, 5 runs (8 atoms): from 5 s (288 k-points, light settings) to 15 s (100 k-points, spin-polarised) on 4 vCPUs (Intel Xeon), summing to 49 s.", "r²SCAN relaxation (8 atoms, 400 k-points, 5 steps): 13 s on 4 vCPUs (Intel Xeon).", "r²SCAN single point with band energies (8 atoms, 512 k-points, bands at 184 k-points): 19 s on 4 vCPUs (Intel Xeon).", "Together these used 6.7 vCPU-minutes."]}}